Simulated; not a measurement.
{"formula": "MnFe3Al2", "space_group": "Cmmm", "property": "phonon-limited electrical resistivity", "method": {"name": "Harmonic phonons and their coupling to each spin's electrons by linear response in PBEsol, without spin–orbit coupling, and then the Boltzmann equation with the spins held in the ground state's order, whose result our own script scales to the converged plasma energies", "program": "dft", "known_error": "It leaves out magnons and disorder of the spins, and in our tests it gave 0.24 to 0.79 times the measured resistivities of seven magnets that are ordered at 300 K, and Fe's current a polarisation of 21%, against 77% measured in a film (arXiv:2412.20531)."}, "notes": ["The mesh of phonons stands for a supercell 11 Å wide.", "The resistivity that is given without an axis is the inverse of the conductivity's mean over directions, any mean free path is a mean too, and each plasma energy a root mean square.", "Magnons and disorder of the spins are left out. They add to the resistivity and mix the two spins' currents, the more so the nearer the ordering temperature is, which isn't calculated here.", "A magnet's phonons are interpolated plainly, with no correction from the mesh for the Fermi surface, which can put λ a fifth or more off.", "These numbers are for spins that are held in order, which can itself make directions differ. If the real crystal orders only below 300 K, or not at all, then at 300 K its current isn't polarised, and any disordered moments may scatter more than the phonons do.", "It's in PBEsol since we don't run r²SCAN's linear response on magnets.", "The remaining notes are on the crystal's structure and ground state.", "r²SCAN puts the magnetic metals Cr, Fe and Co too low in energy beside many of their compounds, so one that has been made can seem unstable, most of all where that element is among its competing phases.", "r²SCAN can give a metal moments that are too large, or that the real one lacks, and can choose the wrong order."], "caution": "Some of these results are doubtful; see the notes after them.", "structure": {"cell": {"a": 3.451, "b": 11.605, "c": 3.796}, "sites": [["Mn", "2a", 0, 0, 0], ["Fe", "2c", 0.5, 0, 0.5], ["Fe", "4j", 0, 0.1669, 0.5], ["Al", "4i", 0, 0.3385, 0]], "relaxed_in": "r²SCAN", "starting_structure": "a calculated one from the Alexandria database"}, "values": {"resistivity_300K_microohm_cm": 28, "resistivity_by_axis_300K_microohm_cm": {"a": 28, "b": 36, "c": 23}, "current_weighted_mean_free_path_300K_nm": 5.3, "currents_spin_polarisation_towards_the_majority_percent": 56, "largest_size_of_that_polarisation_along_any_direction_percent": 62, "carriers_by_spin": {"majority": {"plasma_energy_eV": 2.9, "states_at_fermi_level_per_eV_per_atom": 0.32, "electron_phonon_coupling_lambda": 0.25, "transport_electron_phonon_coupling": 0.27}, "minority": {"plasma_energy_eV": 2.3, "states_at_fermi_level_per_eV_per_atom": 0.56, "electron_phonon_coupling_lambda": 0.65, "transport_electron_phonon_coupling": 0.65}}}, "ground_state": {"method": "r²SCAN", "program": "dft", "energy_above_hull_meV_per_atom": 66, "magnetic_order": "ferromagnetic"}, "notes_on_the_results": {"notes": ["The values aren't for the structure given, but for the one to which it relaxes again in PBEsol, where its volume is 6.5% smaller and its cell's proportions change by 4%. The moments within its atoms' spheres are 27% below the ground state's, and its net moment is 7.95 μB per formula unit, against the ground state's 10.26.", "The current is shared between the spins by Ziman's formula, as if only phonons scattered, and no collision flipped a spin. Its polarisation is then +56% in the mean over directions, and runs from +41% to +62% with the direction.", "Any mean free path isn't scaled to the converged plasma energies, and its convergence wasn't checked. With an eighth of the points on the mesh for the Fermi surface, the resistivity differs by up to 3%. For any spin that carries much of the current, the full mesh's density of states is within 3% of the converged one. The phonons' own mesh wasn't refined. At q = (0, 0, 0.5), q = (0, 1, 0.5) and q = (0.5, 0.5, 0.5) in the reciprocal axes of the cell that is given, where a distortion would double the primitive cell, the phonons are merely interpolated, so an instability there could be missed.", "The remaining notes are on the crystal's structure and ground state.", "The crystal's relaxation moved far from the starting structure."]}, "run_times": {"this_property": ["PBEsol single point, 2 runs (6 atoms, spin-polarised): 8 s (144 k-points) and 26 s (1,200 k-points) on 4 vCPUs (Intel Xeon).", "PBEsol relaxation (6 atoms, 480 k-points, spin-polarised, 9 steps): 36 s on 4 vCPUs (Intel Xeon).", "PBEsol DFPT electron–phonon coupling with its ground state and Boltzmann resistivity (6 atoms, 972 k-points, 36-point q-mesh, 18,432-point fine k- and q-mesh, spin-polarised): 49 min on 60 vCPUs (Intel Xeon).", "Together these used 49 vCPU-hours."]}}